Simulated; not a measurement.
{"formula": "Hf2Co2Sn", "space_group": "P4/mbm", "property": "magnetocrystalline anisotropy and orbital moments", "method": {"name": "r²SCAN with spin–orbit coupling, in the projected form, by second variation, summed by tetrahedra, without the spins' canting", "program": "dft", "known_error": "On 20 ferromagnetic metals in our tests, given their measured structures and orders, it had the measured easy direction for 16 and the anisotropy constant within a factor of two for 10, but another order can reverse its sign. r²SCAN has no unique form for spins that can tilt. On 60 random magnets with small cells, in the DFT code but with smearing, older PAW data and coarser k-meshes, the spin–orbit part in its multicollinear form, which we trust less, differed from the projected form's by a median of 21%, and had the other sign for 6."}, "notes": ["These values belong to the calculated collinear order, which may well not be the real one, and another order would have others.", "With so heavy an element, second variation can be a third off a self-consistent result.", "The anisotropy is for 0 K, and includes the dipolar energy. We haven't tested the orbital moments against measurements.", "The remaining notes are on the crystal's structure and ground state.", "r²SCAN puts the magnetic metals Cr, Fe and Co too low in energy beside many of their compounds, so one that has been made can seem unstable, most of all where that element is among its competing phases.", "r²SCAN can give a metal moments that are too large, or that the real one lacks, and can choose the wrong order."], "values": {"anisotropy_constant_MJ_per_m3": -0.93, "anisotropy_energy_meV_per_magnetic_atom": -0.25, "easy_plane_at_right_angles_to": "c", "direction_is_clear_of_the_k_point_error": true, "orbital_moments_μB": {"spins along c": {"Co": 0.066}, "spins along a": {"Co": 0.076}}}, "structure": {"cell": {"a": 7.106, "c": 3.351}, "sites": [["Hf", "4g", 0.1711, 0.6711, 0], ["Co", "4h", 0.38, 0.88, 0.5], ["Sn", "2b", 0, 0, 0.5]], "relaxed_in": "r²SCAN", "starting_structure": "a calculated one from the Alexandria database"}, "ground_state": {"method": "r²SCAN", "program": "dft", "energy_above_hull_meV_per_atom": 33, "magnetic_order": "antiferromagnetic"}, "notes_on_the_results": {"notes": ["In the calculated order, spins are parallel out to 3.35 Å, and opposed in all of the Co–Co pairs at 4.00 Å and in none at 4.13 Å. The real crystal's pattern can be another.", "Spin–orbit coupling is added to the collinear state by second variation. In r²SCAN the spin moments within atomic spheres are Co ±1.40 μB.", "The spins lie in the plane at right angles to c. Along c they cost 0.246 meV per magnetic atom more, so K = −0.93 MJ/m³, to within about 0.03 from the k-points and how they are summed.", "In meV per magnetic atom, the energy along a less that along c is made of −0.250 from spin–orbit coupling in second variation with smearing, −0.002 from removing the smearing and +0.006 from the dipolar fields between the atoms (without a sample's shape). Half the change in each element's spin–orbit energy is Hf −0.041, Co −0.171, Sn −0.019. That splits what two elements cause together equally between them, and would add up to the first part if second order were exact.", "Orbital moments are means over a site's atoms, projected on orthogonalised (Löwdin) atomic orbitals, in second variation, and positive where parallel to the atom's spin.", "The dipolar part is summed over the spin density of the run without spin–orbit coupling. It leaves out each atom's field on itself, taking an atom to be all the points that lie nearest to it. With touching spheres as the atoms, it would be +0.007 meV per magnetic atom, in place of +0.006.", "In its projected form, r²SCAN sees the spin density only along the direction that is being tested, so a tilt of the spins away from that direction has no exchange field. Symmetry lets the spins cant when they lie along some of these directions. The projected form leaves out the energy of that canting, which can exceed the whole anisotropy, and reverse its sign.", "The finest k-mesh has 1,728 points. The directions' energies are summed on it by tetrahedra, which have no smearing but converge more slowly with the k-mesh. The density, the spin and orbital moments and the elements' shares have a Gaussian smearing of 0.1 eV. The PAW data and the cutoff, of 561 eV, are the defaults of the DFT code."]}, "run_times": {"this_property": ["r²SCAN single point (10 atoms, 216 k-points, spin-polarised): 55 s on 4 vCPUs (Intel Xeon).", "NumPy and SciPy, dipolar sum over the spin density: 10 s on 4 vCPUs (Intel Xeon).", "r²SCAN single point with force-theorem magnetic anisotropy, continued from the converged state (10 atoms, 216 k-points, 1,728-point k-mesh for the non-self-consistent bands, spin-polarised): 9.0 min on 4 vCPUs (Intel Xeon).", "Together these used 40 vCPU-minutes."]}}